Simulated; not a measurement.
{"formula": "Ba3Au2Bi4", "space_group": "C2/m", "property": "Bader charges", "method": {"name": "r²SCAN+rVV10, with Bader's analysis of the density", "program": "our DFT code", "known_error": "In our tests on over 100 crystals, our DFT code's and VASP's mean charges of an element differed by 0.01 e in the median, and by about 0.3 e at most, in perchlorates, where our DFT code's match a calculation with all the electrons."}, "notes": ["Sites are numbered by element in the order of the structure's list, and are given only where an element's atoms differ by 0.05 e or more.", "A Bader charge is not an oxidation state: in a salt it's usually smaller, and in an alloy it also counts how the atoms share the space.", "Our own script averages the atoms' charges, and gives any maximum of the density on a bond between two like atoms of a non-metal or metalloid to those atoms.", "Electrons between the atoms, as in an electride, count as an atom's unless the density has a maximum there.", "The values leave out spin–orbit coupling."], "structure": {"cell": {"a": 13.089, "b": 5.012, "c": 9.814, "beta": 103.89}, "sites": [["Ba", "2a", 0, 0, 0], ["Ba", "4i", 0.3429, 0, 0.3301], ["Au", "4i", 0.4059, 0, 0.7241], ["Bi", "4i", 0.0759, 0, 0.3921], ["Bi", "4i", 0.2862, 0, 0.9275]], "relaxed_in": "r²SCAN+rVV10", "starting_structure": "a calculated one from the Alexandria database"}, "values": {"mean_charges_e": {"Ba": 1.31, "Au": -0.83, "Bi": -0.57}, "charges_of_unlike_sites_e": {"Bi1": -0.51, "Bi2": -0.62}, "mean_basin_volumes_Å3": {"Ba": 29.5, "Au": 32.3, "Bi": 39.8}}, "ground_state": {"method": "r²SCAN+rVV10", "program": "our DFT code", "energy_above_hull_meV_per_atom": 93, "magnetic_order": "none"}, "run_times": {"this_property": ["Our DFT code, r²SCAN+rVV10 single point with Bader charges (9 atoms, 300 k-points): 19 s on 16 vCPUs (AMD EPYC)."]}}